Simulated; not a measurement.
{"formula": "Ti2C", "space_group": "Fd-3m", "property": "barrier to an atom's migration", "of": {"atom": "Ti", "mechanism": "vacancy", "path": "the easiest"}, "method": {"name": "r²SCAN in a supercell, on paths from nudged elastic bands in the learned potential PET-MAD", "program": "The DFT code, with UPET 0.3.1 and ASE 3.30 for the paths"}, "notes": ["The barrier is the least energy, above the lowest form of one isolated vacancy, at which the hops that were found join into an endless path. The energy to make the vacancy, its binding to other defects, and zero-point motion are left out.", "The supercell has 48 atoms and repeats every 8.6 Å, with the crystal's lattice held. The vacancy is neutral, since the crystal is a metal.", "The potential's own values and the size corrections come from structures that the learned potential PET-MAD relaxed and DFT didn't. The potential was trained on r²SCAN.", "Each energy has its own size correction, for the strain between the defect and its periodic copies, which the potential finds in a cell of 192 atoms.", "Fixed settings of the search for hops, unless a run says otherwise: BFGS relaxes the defect's forms to 0.015 eV/Å or for 150 steps, whichever comes first. A band starts with 5 to 9 images between its ends, and has springs of 1 eV/Å² and the improved tangent. FIRE moves it to 0.3 eV/Å or for 25 steps, and then, with its top image climbing and looser limits for the others, to 0.04 eV/Å or for 80 steps. A band that passes a resting place is split there. A top image that hasn't settled is then moved on its own, by BFGS. A hop is given up if its ends relax to other places, if over 0.12 eV/Å is left on its top image, or if an atom jumps over 2.2 Å between images. In a larger cell BFGS relaxes each form and saddle to 0.01 eV/Å or for 110 steps, with a saddle kept from moving along its band. Any band still running 120 minutes into the search is stopped, and so is any relaxation at 180 minutes.", "Fixed settings of DFT's correction of a hop: it takes up to 10 quasi-Newton steps, which start from the potential's force constants and move no atom over 0.2 Å. They end once the next is predicted to change the energy by under 0.02 eV, or 0.06 after the last that is allowed, and that change is added. A saddle whose first forces reach 0.15 eV/Å (rms) is also tested by a step off it, if any step is left."], "caution": "Some of these results are doubtful; see the notes after them.", "values": {"barrier_eV": 2.51, "path_crosses_the_crystal": "in all three directions", "hops_calculated_in_DFT": [{"between": "two Ti sites", "length_Å": 3.05, "direction": "along ⟨110⟩", "saddle_above_the_lowest_form_eV": 2.51}], "neighbours_of_the_moving_atom": {"at_the_limiting_saddle": "1 C at 1.99 Å, 2 more C at 2.49 Å and 4 Ti at 2.69 to 2.74 Å", "nearest_other_atom_there": "Ti at 3.28 Å", "nearest_C_there_had_they_not_moved": "1.69 Å", "nearest_C_when_it_is_on_its_lattice_site": "3 at 2.10 Å"}, "size_correction_in_the_barrier_eV": -0.05, "by_the_learned_potential_alone": {"barrier_eV": 2.54, "energies_along_the_limiting_hop_without_size_correction_eV": [0.01, 0.74, 2.05, 2.59, 2.13, 0.84, 0.01], "limiting_hop_bows_by_Å": 0.3}}, "structure": {"origin_choice": 2, "cell": {"a": 8.621}, "sites": [["Ti", "32e", 0.2437, 0.2437, 0.2437], ["C", "16c", 0, 0, 0]], "relaxed_in": "r²SCAN", "starting_structure": "a calculated one from the Materials Project"}, "ground_state": {"method": "r²SCAN", "program": "dft", "energy_above_hull_meV_per_atom": 5, "magnetic_order": "none"}, "notes_on_the_results": {"notes": ["On the potential's vacancy and saddle, r²SCAN found forces of 0.15 eV/Å (rms). Relaxing them in r²SCAN moved atoms by up to 0.03 Å. That took 1 step for the vacancy and 1 step for the saddle.", "In the supercell the potential has 2.59 eV for the saddle that limits its own easiest path, and on the same structures, with no atom moved, a second potential, PET-OMat, has 2.24 eV.", "The search follows a limited number of forms and hops, and can miss a lower path. Of 5 candidate hops, 3 were followed to a saddle."]}, "run_times": {"this_property": ["The learned potential PET-MAD, relaxations and nudged elastic bands for a vacancy's hops (47 atoms, at least 3 paths, minima and saddles relaxed again with 191 atoms): 2.0 min on 16 vCPUs (AMD EPYC).", "The learned potential PET-MAD, finite-difference Hessian to precondition DFT's steps, 2 runs (47 atoms): 21 to 24 s each on 4 vCPUs (Intel Xeon).", "r²SCAN single point, 5 runs (47 atoms, 5×5×5 k-mesh): 33 to 82 s each on 16 vCPUs (AMD EPYC), summing to 4.5 min.", "Together these used 1.8 vCPU-hours."]}}